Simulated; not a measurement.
{"formula": "Ti2AuN", "space_group": "Cmcm", "property": "electric field gradients and quadrupole couplings", "method": {"name": "r²SCAN", "program": "dft", "known_error": "These runs use's own PAW data, which differ from the ground state's."}, "notes": ["The gradients are for atoms at rest. Vzz is the tensor's principal value of largest size. A coupling is the size of eQVzz/h, for the isotope's tabulated quadrupole moment Q (Stone, IAEA, INDC(NDS)-0833, 2021). A site's number counts its element's sites in the structure's order.", "Spin–orbit coupling is left out, which can move the gradients at and beside Au. In our tests it moved some heavy elements' by next to nothing, and Bi's in Bi₂Se₃ by over half."], "caution": "Some of these results are doubtful; see the notes after them.", "values": {"sites": {"Ti1": {"Vzz_1e21_V_per_m2": -3.52, "asymmetry": 0.7, "isotope": "49Ti", "quadrupole_coupling_size_MHz": 21.0, "highest_NQR_line_MHz": 4.27}, "Ti2": {"Vzz_1e21_V_per_m2": 1.1, "asymmetry": 0.46, "isotope": "49Ti", "quadrupole_coupling_size_MHz": 6.54, "highest_NQR_line_MHz": 1.37}, "Au": {"Vzz_1e21_V_per_m2": 20.0, "asymmetry": 0.06, "Vzz_axis": "along a (towards a neighbouring Au)", "isotope": "197Au", "quadrupole_coupling_size_MHz": 264, "highest_NQR_line_MHz": 132}, "N": {"Vzz_1e21_V_per_m2": 0.79, "asymmetry": 0.38, "isotope": "14N", "quadrupole_coupling_size_MHz": 0.389, "highest_NQR_line_MHz": 0.329}}}, "structure": {"cell": {"a": 2.998, "b": 16.557, "c": 4.278}, "sites": [["Ti", "4c", 0, 0.1143, 0.25], ["Ti", "4c", 0, 0.2851, 0.25], ["Au", "4c", 0, 0.45, 0.25], ["N", "4c", 0, 0.7003, 0.25]], "relaxed_in": "r²SCAN", "starting_structure": "a calculated one from the Alexandria database"}, "ground_state": {"method": "r²SCAN", "program": "dft", "energy_above_hull_meV_per_atom": 0, "magnetic_order": "none"}, "notes_on_the_results": {"notes": ["By Löwdin's projections in the DFT code, Au's d orbitals hold 9.58 electrons, and dxy + dx²−y² − (dxz + dyz)/2 − dz² is −0.07, with z along the axis of Vzz. These counts move charge from anions to cations, so they compare only between sites with like neighbours, and to about 0.03 electron. A positive imbalance makes Vzz more positive, but uneven p orbitals, which aren't counted, often outweigh it.", "The gradient at Au is less sure than the known error says. Those of linear gold(I) were 11 to 38% too small, and those of square-planar gold(III) up to 1.9 mm/s off, most of all where the measured one is near zero.", "At Ti1, Ti2 and N, a coarser mesh of k-points may change the gradient by up to a quarter, or by 0.04 × 10²¹ V/m² where it is small."]}, "run_times": {"this_property": ["r²SCAN single point with electric field gradients (8 atoms, 4,160 k-points): 70 s on 4 vCPUs (Intel Xeon).", "r²SCAN single point with electric field gradients on a coarser k-mesh as a check (8 atoms, 1,800 k-points): 60 s on 4 vCPUs (Intel Xeon).", "r²SCAN single point (8 atoms, 960 k-points): 38 s on 4 vCPUs (AMD EPYC).", "Together these used 11 vCPU-minutes."]}}